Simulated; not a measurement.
{"formula": "Rb2VTeSe2", "space_group": "C2/m", "property": "effective masses", "method": {"name": "r²SCAN+rVV10 without spin–orbit coupling or phonons, as the bare bands' conductivity masses, averaged over each edge's carriers at 300 K", "program": "The DFT code and BoltzTraP2 26.3.1", "known_error": "We have no test on magnets or on bands as narrow as its holes', whose masses depend strongly on the functional, and whose real carriers often hop as small polarons."}, "notes": ["A carrier's mass is the harmonic mean over directions.", "The distance to the next band is the least at one k-point, among the states within 0.1 eV of the edge.", "The masses are averaged over magnetic domains.", "The moments are held in their order, which a real crystal may have lost at 300 K. Another order, even of nearly the same energy, can halve or double a heavy mass.", "Values are capped at 50 mₑ. A heavier mass is only rough, and the interpolation's noise can make it far too light.", "The remaining notes are on the crystal's structure and ground state.", "Without a U, the gap in r²SCAN+rVV10 of a compound with moments on an open d shell can be several times too narrow.", "r²SCAN+rVV10 can choose the wrong magnetic order, or give one to a crystal that really has none."], "caution": "Some of these results are doubtful; see the notes after them.", "values": {"electron_mass_mₑ": 2.6, "electron_masses_by_direction_mₑ": {"at 20° from the normal to the ab plane": 1.6, "at 2° from [10−1]": 3.2, "along b": 5.3}, "electron_density_of_states_mass_mₑ": 2.3, "effective_density_of_conduction_states_at_300_K_per_cm3": 8.7e+19, "distance_to_the_next_conduction_band_of_its_spin_eV": 0.07, "hole_mass_mₑ": 5.7, "hole_masses_by_direction_mₑ": {"along b": 2.3, "along c": 11, "normal to the bc plane": "over 50"}, "hole_density_of_states_mass_mₑ": 7.5, "effective_density_of_valence_states_at_300_K_per_cm3": 5.1e+20, "distance_to_the_next_valence_band_of_its_spin_eV": 0.01}, "structure": {"cell": {"a": 13.931, "b": 7.301, "c": 10.175, "beta": 125.41}, "sites": [["Rb", "4i", 0.0784, 0, 0.3589], ["Rb", "4i", 0.2786, 0, 0.1627], ["V", "4i", 0.3944, 0, 0.8387], ["Te", "4i", 0.3982, 0, 0.5958], ["Se", "4g", 0, 0.2424, 0], ["Se", "4i", 0.2087, 0, 0.7752]], "relaxed_in": "r²SCAN+rVV10", "starting_structure": "a calculated one from the Open Quantum Materials Database"}, "ground_state": {"method": "r²SCAN+rVV10", "program": "dft", "energy_above_hull_meV_per_atom": 27, "magnetic_order": "antiferromagnetic"}, "notes_on_the_results": {"notes": ["Holes: 2.32 mₑ along b, 11.2 along c and 110 normal to the bc plane, with a harmonic mean of 5.66. Their density-of-states mass, with all bands and valleys, is 7.49 mₑ. At the edge's own wavevector, the next band of its spin lies 0.20 eV lower. Among the states within 0.1 eV of the edge, that vertical distance falls to about 0.01 eV.", "HSE06 puts a band edge in another valley, so the masses may differ from these.", "The gap of these bands, 0.75 eV, is well under HSE06's, 1.89, but HSE06 can overstate the gaps of such compounds, so either may be the nearer.", "The magnetic cell is twice as large as the crystal's primitive cell. That folds the bands, so the next band can be the same one, brought from another wavevector.", "The remaining notes are on the crystal's structure and ground state.", "The crystal's relaxation began in space group P-1 with 12 atoms in the primitive cell, and ended within 0.03 Å of the higher symmetry of space group C2/m."]}, "run_times": {"this_property": ["r²SCAN+rVV10 single point with band energies, 5 runs (24 atoms, 60 k-points, spin-polarised): from 65 s (bands at 37 k-points) to 8.3 min (bands at 320 k-points) on 16 vCPUs, summing to 20 min.", "BoltzTraP2, band interpolation and Boltzmann transport (24 atoms, 10 bands, 553 irreducible k-points): 5 s on 4 vCPUs (AMD EPYC).", "Together these used 5.5 vCPU-hours."]}}